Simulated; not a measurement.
{"formula": "KNpGeBr6", "space_group": "P-31c", "property": "orbital make-up of the electronic states", "method": {"name": "r²SCAN+U (U = 1 eV on Np), with Löwdin's projections of the states", "program": "dft", "known_error": "We haven't tested it with a U on an f shell, and without a U another choice of orbitals often changes a share by 10 to 60% of itself, and typically moves a centre by 0.1 eV, or by 0.3 for an early metal's d and 0.7 for a metal's p."}, "notes": ["The DFT code projects the states on free atoms' orbitals, made orthogonal by Löwdin's method, and our own script averages over energy, so counts and shares are approximate.", "A shell's centre is the mean energy of the middle 80% of its filled states, over all its element's atoms, and its marks are the means around their 10% and 90% points. Its count includes its share of the bonds, so a formally empty shell has one too.", "Energies are from the valence-band top, and states are counted down to −12 eV, or −17 for K 3p, Np 6d, Ge 4s, Ge 4p and Br 4p. A shell may have gaps between its marks, so its centre is a mean and needn't be a level. Weight in a distant band can pull a mark far out, and the centre too.", "The U lowers the filled states of the shell that it acts on and raises the empty ones, so these figures depend on its size.", "In reality the 5f states of Np are much changed by spin–orbit coupling and by correlation, which are left out, so their figures are only a rough guide.", "The shares of the highest filled and the lowest empty state are means over any states that are degenerate with them. Those within 0.3 eV can differ, since a flatter band nearby can outweigh that state.", "The rest of the states lies in shells that aren't named, such as most elements' outer s, or in no orbital, as between the atoms. Most metals' empty p shells aren't projected on, so their neighbours' counts and shares take in part of that weight.", "The d shell of Np is wide enough to take in part of the neighbours' states, so its weight in the filled states can be too high.", "These states are calculated without spin–orbit coupling, which would split Br 4p.", "The remaining notes are on the crystal's structure and ground state.", "The ground state's moments on neptunium are the spins alone, without the orbital moments that spin–orbit coupling brings. The real moments on neptunium, and their order, may be quite different, or they may vanish.", "r²SCAN+U can choose the wrong magnetic order, or give one to a crystal that really has none."], "caution": "The crystal's structure or ground state is in some doubt; see the notes after the results.", "values": {"filled_shells": {"K 3p": {"electrons_per_atom": 6.0, "centre_eV": -13.23, "lower_mark_eV": -13.3, "upper_mark_eV": -13.2}, "Np 6d": {"electrons_per_atom": 1.7, "centre_eV": null, "lower_mark_eV": null, "upper_mark_eV": -1.9}, "Np 5f": {"electrons_per_atom": 4.2, "centre_eV": -0.31, "lower_mark_eV": -1.9, "upper_mark_eV": 0.0}, "Ge 4s": {"electrons_per_atom": 2.0, "centre_eV": -6.43, "lower_mark_eV": -8.7, "upper_mark_eV": -0.8}, "Ge 4p": {"electrons_per_atom": 1.6, "centre_eV": null, "lower_mark_eV": null, "upper_mark_eV": -3.0}, "Br 4p": {"electrons_per_atom": 5.4, "centre_eV": -2.46, "lower_mark_eV": -3.7, "upper_mark_eV": -1.5}}, "shares_within_0.3_eV_of_the_valence_band_top_percent": {"Np 5f": 86, "Br 4p": 13, "the rest": 1}, "shares_within_0.3_eV_of_the_conduction_band_bottom_percent": {"Np 5f": 95, "Br 4p": 3, "the rest": 1}, "shares_of_the_highest_filled_state_percent": {"Np 5f": 83, "Br 4p": 17, "the rest": 1}, "shares_of_the_lowest_empty_state_percent": {"Np 5f": 95, "Br 4p": 2, "Ge 4p": 1, "the rest": 1}, "other_spins_edge_below_the_valence_band_top_eV": 0.78, "other_spins_edge_above_the_conduction_band_bottom_eV": 0.56, "top_and_bottom_have_opposite_spins": false}, "structure": {"cell": {"a": 7.373, "c": 14.2}, "sites": [["K", "2b", 0, 0, 0], ["Np", "2c", "1/3", "2/3", 0.25], ["Ge", "2d", "2/3", "1/3", 0.25], ["Br", "12i", 0.0094, 0.3719, 0.6338]], "relaxed_in": "r²SCAN+U (U = 1 eV on Np)", "starting_structure": "a calculated one from the Alexandria database"}, "ground_state": {"method": "r²SCAN+U", "program": "dft", "energy_above_hull_meV_per_atom": 36, "magnetic_order": "ferromagnetic", "kind_of_order_is_decided_in_this_method": false}, "notes_on_the_results": {"notes": ["Part of Np 6d lies far down, among the s bands, which pull its lower mark down to −14.7 eV, and can pull its centre too, which comes out at −4.49 eV, so neither is given as a value.", "Part of Ge 4p lies far down, among the s bands, which pull its lower mark down to −13.2 eV, and can pull its centre too, which comes out at −4.44 eV, so neither is given as a value.", "The highest energy at which K 3p holds most of the states is −13.21 eV, and the next band begins 5.40 eV above that.", "The remaining notes are on the crystal's structure and ground state.", "The magnetic order is undecided, since the lowest states are too close to rank with confidence. The spins lie 7.4 Å or more apart and hardly couple, so they would be paramagnetic at all but the lowest temperatures.", "The electrons with a U may settle in several states, and this is the lowest that a search found in this cell."]}, "run_times": {"this_property": ["r²SCAN+U single point with density of states (18 atoms, 48 k-points, 324-point k-mesh for the density of states, spin-polarised): 87 s on 16 vCPUs (Intel Xeon)."]}}